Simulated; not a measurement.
{"material": "amorphous SiO₂/largely crystalline HfO₂ with an oxide layer of 75% Zr and 25% La", "family": "dipole layers between amorphous silica and largely crystalline hafnia", "design": {"dopant": "La", "codopant": "Zr", "share": 75}, "added_cations_1e14_per_cm2": {"La": 1.81, "Zr": 5.44}, "method": "Learned potentials made this structure. NEP89 quenched the two films, and PET-MAD relaxed them, and then, with every mass set to 25 u, melted the middle of the stack at 5000 K, held it at 3200 K for 4.5 ps, cooled it to 1400 K in 9 ps and then to 100 K, and relaxed it. r²SCAN at 500 eV (PAW, Γ point, dipole correction) then relaxed it for up to 12 steps, towards 0.12 eV/Å. Atoms tagged 0 stayed where the potentials put them, and those tagged 2 moved as one body. The undoped stacks' and crystalline oxides' values were calculated beforehand in the DFT code, with the same PAW files. A threshold shift is the vacuum step of a blank, which is the same stack with a layer of HfO₂, less this stack's.", "check_against_measurements": "This method missed its check: for six elements, differences between mean shifts were 0.32 V off, where 0.25 was allowed and predicting no change gives 0.44. That supports a large change's direction, and not its size. The other quantities are unchecked. No measured shift was compared for Zr.", "limits": "There is no silicon channel, gate metal or fixed charge, and the layer was put at the interface by hand. The potentials have no explicit long-range electrostatics. PET-MAD's energies favour large dipoles more than r²SCAN's do, so it probably exaggerates differences between layers. The slab's free faces can set its gap. The melt's height is fixed by an assumed volume for each oxide, which the added thickness mostly repeats.", "note": "This is one small glass. Its step scatters from glass to glass by 0.6 to 1.2 V, depending on the layer, so only the mean of many is a prediction. A state's shares are as the DFT code divides it among the atoms, and another division would give other shares.", "zero_of_the_shifts": "The blank only adds HfO₂ to HfO₂, which should shift nothing, yet its vacuum step lies 0.26 ± 0.05 V from that of the stack with no layer, for an unknown cause. So the zero of these shifts is unsure by about that much, and those from the blank were mostly more negative than the measured ones. This layer's mean shift is negative from the blank and positive from the stack with no layer, so the calculation doesn't show which way it moves a threshold.", "threshold_shift_of_all_cells_V": {"mean": -0.254, "standard_error": 0.067, "cells": 128, "mean_from_the_stack_with_no_layer": 0.01}, "r2SCAN": {"vacuum_step_hafnia_less_silica_eV": -1.247, "slab_gap_eV": 3.881, "highest_filled_state_shares": {"O": 0.95, "Si": 0.0, "Hf": 0.05, "Zr": 0.0, "La": 0.0}, "lowest_empty_state_shares": {"O": 0.36, "Si": 0.0, "Hf": 0.11, "Zr": 0.51, "La": 0.02}, "threshold_shift_V": -0.215, "largest_force_left_eV_per_angstrom": 0.078, "dopants": {"La": {"effective_coordination_number": 4.94, "oxygen_bond_angstrom": 2.39, "share_of_its_oxygens_on_Si": 0.5, "share_of_its_oxygens_on_Hf": 0.6}, "Zr": {"effective_coordination_number": 5.44, "oxygen_bond_angstrom": 2.098, "share_of_its_oxygens_on_Si": 0.29, "share_of_its_oxygens_on_Hf": 0.79}}, "Si_O_Si_bridges": 41, "oxygens_on_one_Si": 14, "O_O_bonds": 0}, "structure_from_the_learned_potentials": {"cell_angstrom": [10.5, 10.5, 29.0], "elements": "O Si O O O O O O O O O O O Si Si Si O O Si Si O O O O Si Si O Si Si O Si O Si O O O O Si O Si Si O O O Si O O O O O Si O O O O O O O Si O Si O Si O O Si Si Si Si O O O Hf O O Hf Hf O O O O O O O O O O O O Hf O O O Hf O Hf O O O O O O Hf O Hf O O Hf Hf Hf O O Hf O O O Hf Hf O O O O Hf O Hf Hf O Hf O Hf O Hf O O Hf Hf O O O Hf O O O Hf O O O O Zr O O Zr O O Zr O O O Zr Zr O Zr O O La O La", "tags": "01100111000100001100110111110001100100111000001010010110000111100011001111121122222111212221111211212221112211212222112211212122112221122211121211111111111111111111111", "positions_angstrom": [[9.02, 7.674, 5.91], [8.655, 7.282, 11.955], [1.486, 7.924, 14.507], [6.569, 7.898, 8.52], [5.704, 0.952, 7.562], [3.429, 6.996, 10.583], [9.797, 6.091, 12.086], [2.719, 1.871, 9.308], [7.184, 9.766, 5.972], [5.627, 4.313, 5.344], [6.888, 3.154, 7.229], [10.01, 0.158, 11.621], [9.786, 10.264, 5.87], [10.114, 6.482, 6.248], [3.222, 9.884, 6.19], [6.782, 3.162, 5.601], [9.225, 8.292, 13.138], [0.37, 10.285, 14.485], [4.653, 4.762, 6.61], [9.652, 3.538, 5.885], [5.733, 6.046, 10.243], [1.104, 6.07, 10.302], [3.261, 10.345, 7.742], [5.222, 2.789, 9.597], [4.873, 6.932, 11.322], [2.518, 6.162, 9.566], [1.698, 10.04, 10.048], [7.578, 1.649, 15.105], [9.175, 4.836, 8.507], [6.327, 1.685, 5.11], [5.993, 0.391, 6.038], [7.087, 10.009, 10.003], [1.108, 0.002, 11.478], [0.166, 2.249, 5.743], [3.303, 5.57, 6.185], [8.598, 6.038, 17.915], [5.41, 5.811, 7.576], [2.508, 6.942, 6.602], [5.087, 0.538, 11.434], [3.601, 3.134, 9.837], [7.781, 8.766, 9.243], [2.224, 7.022, 8.195], [3.272, 8.268, 6.11], [9.987, 6.098, 7.84], [8.67, 9.215, 6.401], [1.891, 0.118, 5.569], [8.548, 7.898, 10.438], [4.352, 3.371, 7.446], [3.4, 3.218, 11.501], [10.084, 5.055, 5.438], [0.534, 0.724, 6.272], [9.716, 4.371, 9.963], [1.067, 7.062, 5.891], [1.697, 9.349, 12.414], [8.392, 5.741, 14.869], [8.748, 9.251, 8.022], [8.274, 3.358, 5.029], [9.363, 3.619, 7.468], [5.638, 2.512, 8.035], [3.07, 4.618, 9.356], [6.168, 9.864, 11.354], [4.805, 6.275, 12.797], [0.112, 5.112, 11.086], [4.597, 10.316, 5.47], [0.81, 0.624, 7.902], [6.348, 6.304, 8.776], [2.002, 2.96, 12.383], [1.76, 9.457, 14.026], [2.168, 0.381, 8.792], [7.698, 5.417, 8.771], [7.141, 9.945, 12.656], [0.854, 4.01, 12.013], [0.126, 7.318, 17.921], [0.101, 6.134, 19.627], [7.16, 8.728, 20.315], [1.997, 0.774, 23.539], [3.35, 2.033, 18.658], [5.923, 3.742, 18.036], [3.746, 7.173, 23.97], [3.746, 9.98, 23.911], [7.245, 9.982, 23.919], [7.248, 1.924, 23.969], [3.747, 4.731, 23.916], [8.538, 0.394, 15.544], [7.264, 3.47, 20.28], [9.771, 8.42, 16.149], [8.987, 4.777, 21.963], [3.812, 8.928, 20.362], [8.996, 7.499, 22.155], [8.996, 0.777, 23.541], [5.495, 10.025, 21.957], [3.634, 10.435, 18.411], [3.41, 4.581, 16.064], [5.468, 10.094, 19.744], [0.243, 9.057, 20.36], [1.997, 6.025, 23.543], [7.246, 6.004, 20.123], [3.85, 2.143, 16.624], [8.986, 10.026, 21.957], [3.813, 7.943, 16.189], [7.244, 4.733, 23.924], [5.496, 4.777, 21.962], [5.498, 0.776, 23.542], [6.046, 9.105, 18.061], [3.84, 6.304, 17.066], [1.913, 1.213, 19.726], [3.746, 1.921, 23.969], [0.247, 3.362, 22.443], [10.346, 10.452, 16.641], [1.759, 4.797, 19.696], [1.994, 4.773, 21.96], [2.458, 2.922, 13.934], [3.748, 8.611, 22.44], [1.997, 2.246, 22.151], [5.497, 7.498, 22.157], [1.994, 10.022, 21.956], [2.062, 9.794, 19.706], [9.013, 4.879, 19.811], [0.244, 9.981, 23.908], [0.248, 7.173, 23.969], [0.199, 3.707, 20.35], [8.922, 3.538, 18.303], [0.247, 8.61, 22.439], [5.974, 1.278, 15.23], [7.247, 3.367, 22.446], [8.93, 9.912, 19.822], [7.248, 7.175, 23.971], [3.747, 3.362, 22.442], [1.993, 3.573, 18.109], [6.327, 5.68, 13.965], [0.248, 1.922, 23.968], [8.995, 6.027, 23.546], [5.499, 2.249, 22.157], [9.177, 0.687, 18.217], [1.878, 3.055, 16.008], [5.498, 6.026, 23.547], [8.997, 2.25, 22.155], [0.246, 4.731, 23.914], [5.758, 3.771, 14.056], [5.63, 4.734, 19.804], [2.228, 6.381, 18.351], [1.997, 7.496, 22.153], [0.006, 3.499, 15.635], [7.246, 8.616, 22.443], [1.041, 9.193, 17.896], [5.707, 5.69, 15.913], [5.183, 6.331, 18.631], [1.698, 1.434, 11.966], [7.422, 2.175, 18.649], [7.322, 6.612, 12.479], [8.927, 8.397, 18.542], [8.965, 10.482, 13.288], [8.088, 1.845, 13.592], [7.367, 0.714, 20.015], [5.278, 3.585, 16.054], [5.325, 1.553, 19.098], [7.588, 2.917, 16.16], [1.333, 1.243, 16.647], [7.123, 7.42, 18.657], [10.15, 7.169, 14.737], [3.722, 3.796, 20.112], [9.065, 4.563, 16.406], [0.216, 6.009, 16.36], [3.119, 10.264, 14.403], [4.479, 10.032, 16.324], [5.417, 8.442, 11.346], [4.62, 1.613, 13.215]]}, "structure_after_r2SCAN": {"cell_angstrom": [10.5, 10.5, 29.0], "elements": "O Si O O O O O O O O O O O Si Si Si O O Si Si O O O O Si Si O Si Si O Si O Si O O O O Si O Si Si O O O Si O O O O O Si O O O O O O O Si O Si O Si O O Si Si Si Si O O O Hf O O Hf Hf O O O O O O O O O O O O Hf O O O Hf O Hf O O O O O O Hf O Hf O O Hf Hf Hf O O Hf O O O Hf Hf O O O O Hf O Hf Hf O Hf O Hf O Hf O O Hf Hf O O O Hf O O O Hf O O O O Zr O O Zr O O Zr O O O Zr Zr O Zr O O La O La", "tags": "01100111000100001100110111110001100100111000001010010110000111100011001111121122222111212221111211212221112211212222112211212122112221122211121211111111111111111111111", "positions_angstrom": [[9.02, 7.674, 5.91], [8.606, 7.214, 11.913], [1.406, 7.818, 14.416], [6.569, 7.898, 8.52], [5.704, 0.952, 7.562], [3.406, 6.989, 10.586], [9.812, 6.082, 12.097], [2.707, 1.872, 9.287], [7.184, 9.766, 5.972], [5.627, 4.313, 5.344], [6.888, 3.154, 7.229], [9.949, 0.094, 11.553], [9.786, 10.264, 5.87], [10.114, 6.482, 6.248], [3.222, 9.884, 6.19], [6.782, 3.162, 5.601], [9.084, 8.246, 13.11], [0.31, 10.197, 14.415], [4.653, 4.762, 6.61], [9.652, 3.538, 5.885], [5.692, 6.006, 10.212], [1.091, 6.038, 10.292], [3.261, 10.345, 7.742], [5.215, 2.786, 9.594], [4.856, 6.888, 11.306], [2.507, 6.155, 9.563], [1.686, 10.006, 10.013], [7.52, 1.543, 15.046], [9.175, 4.836, 8.507], [6.327, 1.685, 5.11], [5.993, 0.391, 6.038], [7.088, 9.994, 9.996], [1.049, -0.055, 11.425], [0.166, 2.249, 5.743], [3.303, 5.57, 6.185], [8.532, 5.939, 17.803], [5.41, 5.811, 7.576], [2.508, 6.942, 6.602], [4.952, 0.451, 11.305], [3.592, 3.128, 9.819], [7.783, 8.756, 9.236], [2.224, 7.022, 8.195], [3.272, 8.268, 6.11], [9.987, 6.098, 7.84], [8.67, 9.215, 6.401], [1.891, 0.118, 5.569], [8.546, 7.858, 10.41], [4.352, 3.371, 7.446], [3.364, 3.173, 11.478], [10.084, 5.055, 5.438], [0.534, 0.724, 6.272], [9.694, 4.363, 9.968], [1.067, 7.062, 5.891], [1.609, 9.264, 12.341], [8.319, 5.614, 14.782], [8.748, 9.251, 8.022], [8.274, 3.358, 5.029], [9.363, 3.619, 7.468], [5.638, 2.512, 8.035], [3.063, 4.612, 9.348], [6.108, 9.841, 11.299], [4.77, 6.22, 12.774], [0.104, 5.087, 11.086], [4.597, 10.316, 5.47], [0.81, 0.624, 7.902], [6.348, 6.304, 8.776], [1.964, 2.896, 12.342], [1.684, 9.353, 13.95], [2.168, 0.381, 8.792], [7.698, 5.417, 8.771], [7.019, 10.003, 12.638], [0.827, 3.968, 12.002], [0.065, 7.208, 17.811], [0.033, 6.031, 19.514], [7.087, 8.637, 20.213], [1.93, 0.69, 23.438], [3.294, 1.935, 18.57], [5.851, 3.653, 17.952], [3.679, 7.089, 23.87], [3.679, 9.896, 23.811], [7.178, 9.898, 23.818], [7.181, 1.84, 23.869], [3.68, 4.647, 23.816], [8.466, 0.273, 15.47], [7.193, 3.381, 20.187], [9.712, 8.307, 16.058], [8.92, 4.694, 21.862], [3.748, 8.823, 20.264], [8.928, 7.415, 22.055], [8.929, 0.693, 23.441], [5.428, 9.942, 21.857], [3.574, 10.34, 18.327], [3.343, 4.471, 15.997], [5.41, 9.987, 19.646], [0.181, 8.966, 20.262], [1.93, 5.941, 23.443], [7.18, 5.917, 20.014], [3.791, 2.037, 16.533], [8.918, 9.942, 21.857], [3.786, 7.832, 16.064], [7.177, 4.649, 23.824], [5.428, 4.693, 21.862], [5.431, 0.692, 23.442], [5.985, 9.008, 17.959], [3.776, 6.207, 16.964], [1.873, 1.12, 19.648], [3.679, 1.837, 23.868], [0.18, 3.278, 22.343], [10.292, 10.34, 16.564], [1.688, 4.696, 19.593], [1.927, 4.689, 21.86], [2.421, 2.821, 13.888], [3.681, 8.527, 22.34], [1.93, 2.163, 22.051], [5.43, 7.414, 22.057], [1.927, 9.938, 21.856], [2.002, 9.702, 19.614], [8.945, 4.788, 19.713], [0.177, 9.897, 23.808], [0.18, 7.089, 23.868], [0.133, 3.621, 20.249], [8.864, 3.441, 18.214], [0.18, 8.526, 22.339], [5.922, 1.157, 15.125], [7.18, 3.283, 22.346], [8.868, 9.814, 19.722], [7.181, 7.091, 23.871], [3.68, 3.278, 22.342], [1.926, 3.463, 18.018], [6.298, 5.546, 13.885], [0.181, 1.838, 23.868], [8.928, 5.943, 23.446], [5.432, 2.165, 22.057], [9.13, 0.579, 18.131], [1.805, 2.942, 15.937], [5.431, 5.942, 23.447], [8.93, 2.166, 22.055], [0.178, 4.647, 23.814], [5.715, 3.652, 13.977], [5.56, 4.651, 19.706], [2.151, 6.28, 18.232], [1.93, 7.412, 22.053], [-0.07, 3.362, 15.555], [7.179, 8.532, 22.343], [0.982, 9.087, 17.797], [5.655, 5.563, 15.825], [5.106, 6.235, 18.534], [1.641, 1.377, 11.917], [7.355, 2.078, 18.564], [7.295, 6.461, 12.37], [8.87, 8.292, 18.459], [8.91, 10.43, 13.226], [8.098, 1.806, 13.566], [7.304, 0.616, 19.926], [5.211, 3.484, 15.982], [5.279, 1.443, 18.981], [7.51, 2.785, 16.123], [1.286, 1.125, 16.571], [7.068, 7.321, 18.548], [10.077, 7.05, 14.638], [3.659, 3.695, 20.014], [8.999, 4.444, 16.318], [0.143, 5.885, 16.246], [3.051, 10.153, 14.32], [4.412, 9.936, 16.242], [5.442, 8.38, 11.328], [4.557, 1.488, 13.138]]}, "run_times": ["melt and quench of 2 cells with the learned potential PET-MAD, 64 runs (167 atoms): 2,457 to 5,868 s each on 4 vCPUs (AMD EPYC, Intel Xeon).", "r²SCAN relaxation, 128 runs (167 atoms): 83 to 925 s each on 16 vCPUs (AMD EPYC, Intel Xeon).", "HSE06 single point, 4 runs (167 atoms): 431 to 597 s each on 16 vCPUs (AMD EPYC)."]}